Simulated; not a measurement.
{"film": "Mo", "face": "Mo(110)", "precursor": "Mo(CH2CHCH2)4", "co_reactants": ["O2"], "about": "A calculated cycle of thermal atomic layer deposition (ALD), in growth on one face of the film itself, so it says nothing of nucleation on another material. Its values are calculated, and use a measurement only where they say so. The precursor and the process may never have been tried, and volatility wasn't calculated. * marks an adsorbed species, (g) a gas and (s) a solid. Formulas show which atoms are joined, and no multiple bonds.", "caveat": "In rev-vdW-DF2's tests of this slab with Cl, CO and an adatom, a finer k-mesh than the energies' moved an energy of adsorption by up to 0.03 eV (1.5%), a wider cell (where the site was the same) by 0.02 eV (0.8%), and more held layers by 0.02 eV (0.9%), where the percentages are of those energies' mean size.", "series": ["Thermal ALD on Mo(110) with O2, in which the metal's precursor changes", "Thermal ALD on Mo(110) from Mo(CH2CHCH2)4, in which the co-reactant changes", "Thermal ALD from Mo(CH2CHCH2)4 and O2, in which the film or its face changes"], "conditions": "Mo(CH2CHCH2)4 at 10 Pa for 2 s, then O2 at 100 Pa for 10 s, each followed by 5 s in vacuum.", "method": {"slab": "The slab was cut from the crystal at rev-vdW-DF2's lattice (a = 3.149 Å), and is 6.7 Å thick, with its lowest 50% of atoms held.", "dft": "Plane-wave PAW DFT in our DFT code. Each adsorbed fragment and each step was calculated alone on a slab about 11 to 14 Å wide. Learned potentials proposed poses and paths, and rev-vdW-DF2 gave the structures and the adsorbates' harmonic vibrations. r²SCAN+rVV10, optB88-vdW and RPBE are single points on those. optB88-vdW is close kin to rev-vdW-DF2, so their agreement shows little. RPBE has no dispersion, and can leave a molecule unbound on those structures, which acts as a false barrier to its landing, so its kinetics means little for bulky precursors.", "network": "The steps were listed by rule: the loss of each ligand, the scissions of small fragments, chosen transfers of H and of ligands, and the ways to volatile products. A step outside that list may be faster. A metal complex or silane that any of our cycles doses is taken only in the pose in which it lands, even where a step makes it on the face. Some have a form that is lower by 0.2 to about 2 eV, so such a step can be far too slow. A larger ligand breaks down only by the one or two routes that a rough search with the learned potential PET-MAD found easiest, and takes H in one order. That choice matters: for one Ru precursor, adding other cycles' carbon fragments cut the growth 7 to 600 times, and the precursor's own deposition thousands of times.", "rates": "Harmonic transition-state theory, on the adsorbates' own modes less a saddle's lowest, with those under 50 cm⁻¹ raised to that, and ideal gases with their full entropy. There's no tunnelling, and equivalent paths count once. Diffusion and a molecule's landing in its adsorbed state are assumed to have no barrier. An atom joins or leaves a solid, with no barrier, as a bare adatom. On a flat face a lone one usually lies well above the solid, so the last ligand may leave more easily at a real step or island. A metal atom can also do so with one of the face's O, as at a kink, and in a further run with one halogen. Either can give etching, which may or may not be real. Where DFT's layers of a compound film's own elements, or of Al or Zn, gather into islands, atoms also pass straight between those and the solids, which can speed etching as well as growth, though a step's values are a lone adatom's. Other atoms first have to leave theirs.", "simulation": "Our own mean-field rate equations, with 15 sites a nm² and nothing fitted to measurements, ran from the clean face for up to 100 cycles. Residues can go on building up for thousands, so even a growth that isn't marked as still changing may later fall, or stop. By-products never return, one with a metal, Si or B but no C or H leaves no faster than its vapour pressure in that functional allows (where it isn't also a reactant, and the calculated solids and 100 Pa of O2 can make it up; RPBE's is often many powers of ten above the others', and can give false etching), and the face keeps its structure. In a cycle, residues stay on top and block the face, and a solid that their chemical potentials favour is only noted. The precursor was also run by itself, on the steps that all its cycles on this face share, and once more with its metal's carbides, nitrides, oxides and phosphides free to grow and one atomic layer of the film within reach. Any carbon of its own can also become graphite, with no barrier, in a third such run, and in no other. In those three its own O, and its N except on a nitride, are crowded as its other fragments are. No other solid has a surface of its own, so the model can miss the growth of an oxide that ends a real window. The cycles ended sooner only where they repeated exactly, or were very slow to integrate. Any others are marked as still changing if their deposit varied by over 5% plus 0.005 atoms a nm² in the last 30, unless they swing. A swing's mean can depend on the time steps. Bare foreign adatoms that are under 1e-20 a site name no solid, unless the face also holds islands of them, or bare carbon chains.", "crowding": "A fragment's binding weakens as in DFT's layers of it, or of one with the same two or more atoms other than H, and steeply beyond the densest, which a small cell can make too sharp for a large ligand. Any other, and NH3, is raised by the layer's spreading pressure times its van der Waals footprint, and if it's volatile by at most its binding. Any attraction in DFT's layers is left out, unless single atoms gather into islands. A gas with a calculated vapour pressure counts as volatile above 1e-4 Pa, a sharp switch that can itself start or stop the growth. Only this cycle's own layers lend their curves, so another cycle on this face may crowd the same fragment differently. A molecule that may lie on top of the layer takes almost no room, so one that evaporates slowly can pile up past a layer. A metal complex's saddle is raised as its reactants are, and any other by the mean of its two sides. There are no hydrogen bonds between unlike species, so NH3 and H2O are hindered too much. In 5678 of our rev-vdW-DF2 calculations of a fragment or a saddle in a layer of another, made after this rule was chosen, the mean rise was 0.52 eV, and 0.80 eV by this rule, whose mean error was 0.50 eV (77% of the rises' mean size). 40% of those layers were of O, CO, Cl or F, and 75% on pure metals. A full layer can jam, since a step's products need their whole size in it, which can give a false lack of growth. Growth can be very sensitive to those sizes: making one residue 7% smaller cut one cycle's a hundredfold, and giving fragments that differ only in H their own sizes, in place of one, moved some onsets by over 200 K, in several functionals alike. The model also assumes that H crowds only H, that bare metal atoms crowd only each other, that a co-reactant's own O, N, halogen, Si, B, Al or Zn species crowd only each other (but for O beside a halide or oxide precursor), and that all the rest crowd each other. In DFT's layers those groups do crowd each other. The assumption stands in for a real layer's defects and for reactions on top of it, so the groups' amounts can add up to more than a real face holds. One further run has a single group. Where a layer was calculated in two cells, and its lone fragment binds more strongly in the wider one than in the narrower, that gain is left out, as is any smaller repulsion."}, "checks_against_measurements": ["This model missed our pass mark against published processes (70% of each outcome right, and temperatures within 50 K, better than guessing their median and 75% in order). So did an earlier version, whose cases guided its changes. It ran at its own doses, on flat faces, and is fitted to no case, but wasn't built blind to any. Growth counted, self-limited or not, at any temperature that the paper tried, unless one foreign solid stayed favoured. The figures are rev-vdW-DF2's. Its new cases are too few for a pass. Of 6 processes that grew the metal, it grew it in 3, but all of those are just old cases with one more dose. In 6 that grew an oxide or a nitride, it grew no metal, but nothing else either. For 7 precursors, its temperatures of decomposition were a mean 219 K from the published ones (42% of the absolute temperature; +162 K with its sign), or 120 K (23%; +40 K) if their carbon can become graphite, against 85 K for guessing their median. Many of the published ones are only upper bounds, and one is disputed. On the old cases, which are no test of the changes, it grew the metal in 19 of the 24 that did (RPBE in 4, and rev-vdW-DF2 in 2 if every adsorbate crowds every other), and wrongly in 3 of the 11 that didn't. It was off by 78 K (16%; +58 K) in 18 lowest reported temperatures of growth, against 47 K for guessing, and by 267 K (50%; +255 K) in 8 of decomposition, or 126 K (24%; +37 K) with graphite, against 86 K. Temperatures outside 50 to 650 °C count as those ends, and without graphite 9 of the 15 precursors didn't decompose below 650 °C. Most of the processes that grew the metal burn the ligands of Ru, Rh or Ir, and none confirms the model's growth from a chloride, or of a silicide or an aluminide.", "The model also missed our pass mark on published processes for Co, Cu, Ni, Pt, W and four nitrides, with no silicide or aluminide among them. They were listed beforehand, but the model was then changed after runs on closely related cycles, and a few weren't calculated. In rev-vdW-DF2 it grew the metal in 13 of 15 that did (7 if every adsorbate crowds every other, and 4 in RPBE), though two of those were only a Cu precursor's own decomposition. The count stayed at 13 until more of nitrogen's steps were added, which made it 14, but that came after these results had been seen, so the gain is no test. It grew the metal in just 2 of 12 more that had been set aside as poorer tests. It grew a conducting nitride in 2 of 10 that did, and only from 450 °C. Of 28 that gave an oxide, another nitride or nothing, it wrongly grew the conductor in 11 (4 with that crowding), and nothing in 14. With O₂ or O₃ as the only co-reactant, all 12 processes of Co, Cu, Ni and W really gave oxides, but it gave the metal in 7. It was off by a mean 122 K (23% of the absolute temperature; +89 K with its sign) in 11 lowest reported temperatures of growth, most of all on the nitrides, against 79 K for guessing their median. In 11 temperatures of decomposition, many only bounds and none on Cu or Ni, it was off by 264 K (51%; +264 K), or 135 K (26%; +84 K) with graphite, against 66 K. Those figures count as 650 °C the 2 that didn't grow below that, and the 7 that didn't decompose (1 with graphite).", "Against the tabulated enthalpies of 26 whole reactions of 12 precursors (halides, carbonyls and RuO₄), for each molecule of precursor, the mean absolute error was 1.57 eV (47% of the mean size) in rev-vdW-DF2, 1.59 (47%) in r²SCAN+rVV10, 1.94 (57%) in optB88-vdW and 1.76 (52%) in RPBE. Every one was too far uphill in every method, so the methods' spread doesn't show this error. VASP repeated three of them in all but RPBE, and was a further 0.05 to 0.36 eV uphill (2% to 13% of the error). In rev-vdW-DF2, 93 differences between them of over 0.3 eV (5.1 on average) were 15% off, and 95% had the right sign. So rev-vdW-DF2 missed our pass mark (0.5 eV and 15%). For 3 that burn two precursors' ligands, the mean absolute error was 5.53 eV (8.9% of the mean size) in rev-vdW-DF2, 4.46 (7.1%) in r²SCAN+rVV10, 5.67 (9.1%) in optB88-vdW and 4.88 (7.8%) in RPBE. So rev-vdW-DF2 missed our pass mark (the same).", "Against 15 barriers of small molecules on Ru, Rh, Ir and NiAl, derived from measurements (three are those of functionals that match molecular beams, one of them RPBE), the mean absolute error was 0.41 eV (46% of the mean size) in rev-vdW-DF2, 0.50 (55%) in r²SCAN+rVV10, 0.35 (39%) in optB88-vdW and 0.16 (18%) in RPBE. On average rev-vdW-DF2 put the 7 from the gas 0.56 eV (77%) too low, the 5 splittings on the surface 0.29 eV (31%) too low and the 3 recombinations 0.28 eV (22%) too high. In rev-vdW-DF2, 29 differences between them of over 0.2 eV (0.87 on average) were 58% off, and 86% had the right sign. So rev-vdW-DF2 missed our pass mark (0.2 eV and 25%, with differences under 50% off and 85% right in sign). RPBE met it. Trends between faces are barely tested. No measured case had a halogen, a precursor or a large ligand, or was on Mo or a silicide.", "Against 9 binding energies of H, O and small molecules on Ru, Rh and Ir, derived from measurements, the mean absolute error was 0.33 eV (29% of the mean size) in rev-vdW-DF2, 0.49 (43%) in r²SCAN+rVV10, 0.33 (29%) in optB88-vdW and 0.29 (25%) in RPBE. In rev-vdW-DF2, all of them were too strong. RPBE's error is mostly that of NH₃ and two alkanes, which it binds too weakly or not at all. In rev-vdW-DF2, 7 differences between them of over 0.2 eV (0.61 on average) were 25% off, and 100% had the right sign. So rev-vdW-DF2 missed our pass mark (0.2 eV and 25%, with differences under 50% off and 85% right in sign). Trends between faces are barely tested. No measured case had a halogen, a precursor or a large ligand, or was on Mo or a compound."], "this_network": {"fragments": 56, "steps": {"with a saddle": 103, "with no saddle on their lowest proposed path": 1, "with an estimated top": 8, "left out for want of a value": 2}, "layers": 11, "left_out": ["Mo(CH2CHCH2)2* + H* → Mo(CH2CHCH2)* + CH3CHCH2*", "Mo(CH2CHCH2)2* + O* → Mo(CH2CHCH2)(CH2CHCH)* + OH*"]}, "how_steps_are_given": "Each functional's list is the reaction energy and the barrier (electronic, in eV), and log10 of the rate constant per second at 200, 300 and 400 °C. All are for the bare face, and count from reactants that lie apart, so crowding changes them. A rate is the constant times each reactant's coverage, and a landing's is for one site at its dose's pressure. The bonds and the prefactor are rev-vdW-DF2's, and the prefactor goes with the electronic barrier at 300 °C. The lists of fastest steps rank only scissions, chosen transfers and desorption, and not additions or most other reverse steps, which may be faster.", "cycle": {"simulation": "rev-vdW-DF2's at 400 °C", "outcome": "self-limited growth", "its last cycle's balance for each Mo atom, to two figures, without traces but with side reactions, which an endless supply of gas can make huge": "Mo(CH2CHCH2)4(g) + 12 O2(g) → Mo(s) + 12 CO2(g) + 0.23 CO(g) + 10 H2(g)", "route": "One closed route along that cycle's net flows, for one unit of Mo. Others run beside it, so its net reaction needn't be the balance.", "net": {"reaction": "Mo(CH2CHCH2)4(g) + 12 O2(g) → Mo(s) + 12 CO2(g) + 10 H2(g)", "electronic energy, and free energy at 200, 300 and 400 °C with each gas at 1 bar, in eV": {"rev-vdW-DF2": [-47.84, -54.41, -55.47, -56.56], "r²SCAN+rVV10": [-46.57, -53.14, -54.2, -55.29], "optB88-vdW": [-48.01, -54.58, -55.64, -56.73], "RPBE": [-47.94, -54.51, -55.57, -56.66]}, "agreement": "The functionals agree on the sign at 300 °C, where they differ by up to 1.44 eV, or 3% of its mean size.", "by_other_methods": {"about": "Enthalpy at 298 K, partly from measurement. The gases and the solid's free atoms are in each method, in Gaussians, with rev-vdW-DF2's vibrations. The atoms condense by their elements' measured enthalpies of sublimation (CRC Handbook, 2000), and a compound forms from its elements in rev-vdW-DF2. It has no spin–orbit coupling, whose lowering of a heavy atom would put deposition further downhill. No rate or simulation uses it. Against the tabulated enthalpies of 12 reductions of gaseous halides and oxides by H₂, the mean absolute error was 0.46 eV (20% of the mean size) in ωB97M-V, 0.55 (23%) in ωB97M(2) and 0.35 (15%) in CCSD(T). So ωB97M-V missed our pass mark (0.5 eV and 15%). On the 26 reactions by which the slabs' methods were checked, the mean absolute error was 0.72 eV (21% of the mean size) in ωB97M-V, 0.85 (25%) in ωB97M(2) and 0.32 (9.4%) in CCSD(T). On the 3 that burn ligands, the mean absolute error was 1.68 eV (2.7% of the mean size) in ωB97M-V, 1.68 (2.7%) in ωB97M(2) and 0.32 (2.1%) in CCSD(T) (on the 1 that gave a value). No scored case had Rh or Ir.", "enthalpy_at_25_°C_eV": {"CCSD(T)": -51.82, "ωB97M-V": -51.31, "ωB97M(2)": -51.05}}}, "doses": [{"dose": "Mo(CH2CHCH2)4", "sum": "Mo(CH2CHCH2)4(g) → Mo(s) + 10 H2(g) + 6 C2*", "steps": [{"step": "Mo(CH2CHCH2)4(g) → Mo(CH2CHCH2)4*", "rev-vdW-DF2": [-2.42, 0.0, 3.7, 3.7, 3.6], "r²SCAN+rVV10": [-2.95, 0.0, 3.7, 3.7, 3.6], "optB88-vdW": [-2.16, 0.0, 3.7, 3.7, 3.6], "RPBE": [-0.26, 0.0, 3.7, 3.7, 3.6]}, {"step": "Mo(CH2CHCH2)4* → Mo(CH2CHCH2)3(CH2CHCH)* + H*", "rev-vdW-DF2": [-4.42, 0.53, 7.9, 8.7, 9.4], "r²SCAN+rVV10": [-4.67, 0.66, 6.5, 7.6, 8.4], "optB88-vdW": [-4.1, 0.61, 7.1, 8.1, 8.8], "RPBE": [-3.17, 0.92, 3.7, 5.3, 6.4], "bonds_at_the_saddle": "C–H 1.31 Å", "log10_prefactor": 13.4}, {"step": "Mo(CH2CHCH2)3(CH2CHCH)* → Mo(CH2CHCH2)3* + CH2CHCH*", "note": "Its top isn't a converged saddle, but is held where a learned potential's was.", "rev-vdW-DF2": [-0.34, 1.57, -2.0, 0.9, 3.0], "r²SCAN+rVV10": [-0.36, 1.68, -3.2, 0.0, 2.2], "optB88-vdW": [-0.35, 1.44, -0.6, 2.1, 4.0], "RPBE": [-0.66, 1.12, 2.8, 4.9, 6.4], "log10_prefactor": 14.7}, {"step": "Mo(CH2CHCH2)3* → Mo(CH2CHCH2)2* + CH2CHCH2*", "rev-vdW-DF2": [-1.26, 0.07, 12.2, 12.3, 12.4], "r²SCAN+rVV10": [-1.43, 0.07, 12.2, 12.3, 12.4], "optB88-vdW": [-1.13, 0.08, 12.1, 12.2, 12.3], "RPBE": [-1.07, 0.09, 12.0, 12.1, 12.2], "bonds_at_the_saddle": "Mo–C 2.65 Å", "log10_prefactor": 12.9}, {"step": "Mo(CH2CHCH2)2* → Mo(CH2CHCH2)(CH2CHCH)* + H*", "rev-vdW-DF2": [-0.03, 0.62, 7.9, 8.9, 9.6], "r²SCAN+rVV10": [-0.04, 0.68, 7.3, 8.4, 9.1], "optB88-vdW": [-0.09, 0.65, 7.6, 8.7, 9.4], "RPBE": [-0.26, 0.66, 7.5, 8.6, 9.3], "bonds_at_the_saddle": "C–H 1.68 Å", "log10_prefactor": 14.3}, {"step": "Mo(CH2CHCH2)(CH2CHCH)* → Mo(CH2CHCH2)* + CH2CHCH*", "rev-vdW-DF2": [-0.05, 0.9, 3.7, 5.3, 6.4], "r²SCAN+rVV10": [-0.03, 0.95, 3.2, 4.9, 6.1], "optB88-vdW": [-0.02, 0.9, 3.7, 5.3, 6.4], "RPBE": [0.09, 1.02, 2.5, 4.3, 5.6], "bonds_at_the_saddle": "Mo–C 3.18 Å", "log10_prefactor": 13.2}, {"step": "CH2CHCH2* → CH2CHCH* + H*", "times": "2", "rev-vdW-DF2": [-0.37, 0.53, 9.2, 10.0, 10.6], "r²SCAN+rVV10": [-0.41, 0.58, 8.7, 9.6, 10.3], "optB88-vdW": [-0.37, 0.54, 9.1, 9.9, 10.5], "RPBE": [-0.35, 0.57, 8.9, 9.7, 10.4], "bonds_at_the_saddle": "C–H 1.76 Å", "log10_prefactor": 14.7}, {"step": "CH2CHCH* → CHCHCH* + H*", "times": "4", "rev-vdW-DF2": [-0.43, 0.39, 10.3, 10.8, 11.2], "r²SCAN+rVV10": [-0.51, 0.4, 10.2, 10.7, 11.1], "optB88-vdW": [-0.37, 0.41, 10.0, 10.6, 11.0], "RPBE": [-0.35, 0.4, 10.1, 10.7, 11.1], "bonds_at_the_saddle": "C–H 1.53 Å", "log10_prefactor": 14.2}, {"step": "CHCHCH* → C2H2* + CH*", "times": "4", "rev-vdW-DF2": [-1.16, 0.17, 11.2, 11.5, 11.7], "r²SCAN+rVV10": [-1.32, 0.15, 11.5, 11.8, 11.9], "optB88-vdW": [-1.18, 0.18, 11.1, 11.5, 11.7], "RPBE": [-1.22, 0.16, 11.4, 11.6, 11.9], "bonds_at_the_saddle": "C–C 1.84 Å", "log10_prefactor": 13.1}, {"step": "C2H2* → CHC* + H*", "times": "4", "rev-vdW-DF2": [-0.03, 1.07, 3.5, 5.3, 6.5], "r²SCAN+rVV10": [-0.08, 1.12, 3.0, 4.8, 6.1], "optB88-vdW": [-0.01, 1.1, 3.2, 5.0, 6.3], "RPBE": [0.01, 1.12, 3.0, 4.9, 6.2], "bonds_at_the_saddle": "C–H 1.69 Å", "log10_prefactor": 14.7}, {"step": "CHC* → C2* + H*", "times": "4", "rev-vdW-DF2": [-0.15, 1.0, 3.8, 5.5, 6.6], "r²SCAN+rVV10": [-0.21, 1.02, 3.6, 5.3, 6.5], "optB88-vdW": [-0.14, 1.05, 3.3, 5.1, 6.3], "RPBE": [-0.1, 1.05, 3.3, 5.0, 6.3], "bonds_at_the_saddle": "C–H 1.39 Å", "log10_prefactor": 14.3}, {"step": "CH* → C* + H*", "times": "4", "rev-vdW-DF2": [-0.01, 1.11, 2.3, 4.2, 5.5], "r²SCAN+rVV10": [-0.03, 1.18, 1.5, 3.5, 4.9], "optB88-vdW": [0.04, 1.17, 1.6, 3.6, 5.0], "RPBE": [0.16, 1.24, 0.9, 3.0, 4.5], "bonds_at_the_saddle": "C–H 1.53 Å", "log10_prefactor": 13.9}, {"step": "2 C* → C2*", "times": "2", "rev-vdW-DF2": [-0.13, 1.65, -4.3, -1.3, 0.9], "r²SCAN+rVV10": [-0.1, 1.72, -5.0, -1.9, 0.4], "optB88-vdW": [-0.21, 1.57, -3.5, -0.6, 1.4], "RPBE": [-0.35, 1.39, -1.5, 1.1, 2.8], "bonds_at_the_saddle": "C–C 2.06 Å", "log10_prefactor": 13.2}, {"step": "2 H* → H2*, with no saddle by assumption", "times": "10", "note": "Many starts of H2* fell apart as they relaxed on the learned potential PET-MAD, so the simulation lets it split and rejoin with no saddle, beside any path that has one. DFT didn't test that.", "reaction_energy_eV": {"rev-vdW-DF2": 1.01, "r²SCAN+rVV10": 1.13, "optB88-vdW": 0.99, "RPBE": 0.95}}, {"step": "H2* → H2(g)", "times": "10", "rev-vdW-DF2": [0.4, 0.4, 10.5, 11.1, 11.6], "r²SCAN+rVV10": [0.49, 0.49, 9.5, 10.3, 10.9], "optB88-vdW": [0.35, 0.35, 11.0, 11.6, 11.9], "RPBE": [0.21, 0.21, 12.6, 12.8, 13.0], "log10_prefactor": 14.7}, {"step": "MoO(CH2CHCH2)* → MoO* + CH2CHCH2*", "note": "Its lowest proposed path had no saddle. Any further barrier is the height of a pose on that path over the lowest one.", "rev-vdW-DF2": [0.42, 1.17, -0.1, 2.1, 3.6], "r²SCAN+rVV10": [0.42, 1.26, -1.0, 1.3, 3.0], "optB88-vdW": [0.45, 1.18, -0.2, 2.0, 3.5], "RPBE": [0.53, 1.29, -1.3, 1.1, 2.8], "log10_prefactor": 12.4}, {"step": "MoO* → Mo(s) + O*, as at a kink, with no saddle by assumption", "reaction_energy_eV": {"rev-vdW-DF2": -1.58, "r²SCAN+rVV10": -1.63, "optB88-vdW": -1.51, "RPBE": -1.52}}, {"step": "Mo(CH2CHCH2)* + O* → MoO(CH2CHCH2)*", "rev-vdW-DF2": [-0.08, 0.78, 4.7, 6.2, 7.3], "r²SCAN+rVV10": [-0.11, 0.81, 4.4, 6.0, 7.1], "optB88-vdW": [-0.12, 0.72, 5.4, 6.8, 7.8], "RPBE": [-0.2, 0.62, 6.5, 7.7, 8.6], "bonds_at_the_saddle": "Mo–O 2.81 Å", "log10_prefactor": 13.1}]}, {"dose": "O2", "sum": "12 O2(g) + 6 C2* → 12 CO2(g)", "steps": [{"step": "O2(g) → O2*", "times": "12", "rev-vdW-DF2": [-1.65, 0.0, 5.2, 5.1, 5.1], "r²SCAN+rVV10": [-1.42, 0.0, 5.2, 5.1, 5.1], "optB88-vdW": [-1.7, 0.0, 5.2, 5.1, 5.1], "RPBE": [-1.24, 0.0, 5.2, 5.1, 5.1]}, {"step": "O2* → 2 O*, with no saddle by assumption", "times": "12", "note": "Many starts of O2* fell apart as they relaxed on the learned potential PET-MAD, so the simulation lets it split and rejoin with no saddle, beside any path that has one. DFT didn't test that.", "reaction_energy_eV": {"rev-vdW-DF2": -6.85, "r²SCAN+rVV10": -7.38, "optB88-vdW": -6.89, "RPBE": -6.29}}, {"step": "C2* + O* → CCO*", "times": "6", "rev-vdW-DF2": [2.17, 2.7, -15.2, -10.2, -6.7], "r²SCAN+rVV10": [2.36, 2.87, -17.0, -11.7, -8.0], "optB88-vdW": [2.22, 2.74, -15.7, -10.6, -7.0], "RPBE": [1.98, 2.7, -15.2, -10.2, -6.7], "bonds_at_the_saddle": "C–O 1.58 Å", "log10_prefactor": 13.5}, {"step": "CCO* → CO* + C*", "times": "6", "rev-vdW-DF2": [-0.3, 0.84, 4.9, 6.4, 7.5], "r²SCAN+rVV10": [-0.37, 0.89, 4.4, 6.1, 7.2], "optB88-vdW": [-0.3, 0.79, 5.4, 6.9, 7.9], "RPBE": [-0.23, 0.64, 7.0, 8.2, 9.1], "bonds_at_the_saddle": "C–C 1.78 Å", "log10_prefactor": 13.9}, {"step": "C* + O* → CO*", "times": "6", "rev-vdW-DF2": [1.73, 2.56, -13.8, -9.0, -5.7], "r²SCAN+rVV10": [1.88, 2.79, -16.1, -11.0, -7.4], "optB88-vdW": [1.71, 2.54, -13.5, -8.8, -5.5], "RPBE": [1.4, 2.42, -12.3, -7.8, -4.7], "bonds_at_the_saddle": "C–O 1.88 Å", "log10_prefactor": 13.5}, {"step": "CO* + O* → CO2*", "times": "12", "rev-vdW-DF2": [1.47, 1.74, -5.9, -2.7, -0.4], "r²SCAN+rVV10": [1.56, 1.86, -7.2, -3.8, -1.3], "optB88-vdW": [1.51, 1.76, -6.1, -2.8, -0.5], "RPBE": [1.58, 1.77, -6.2, -2.9, -0.6], "bonds_at_the_saddle": "C–O 1.66 Å", "log10_prefactor": 12.6}, {"step": "CO2* → CO2(g)", "times": "12", "rev-vdW-DF2": [1.55, 1.55, 0.1, 3.0, 5.0], "r²SCAN+rVV10": [1.77, 1.77, -2.2, 1.0, 3.3], "optB88-vdW": [1.54, 1.54, 0.2, 3.1, 5.1], "RPBE": [0.58, 0.58, 10.5, 11.6, 12.3], "log10_prefactor": 16.7}]}]}, "competing_reactions": {"fastest_steps_of_each_reactant_and_ligand": {"Mo(CH2CHCH2)4*": [{"step": "Mo(CH2CHCH2)4* → Mo(CH2CHCH2)3(CH2CHCH)* + H*", "values": "as above"}, {"step": "Mo(CH2CHCH2)4* → Mo(CH2CHCH2)3* + CH2CHCH2*", "rev-vdW-DF2": [-4.38, 0.66, 5.3, 6.6, 7.6], "r²SCAN+rVV10": [-4.62, 0.64, 5.5, 6.8, 7.8], "optB88-vdW": [-4.08, 0.55, 6.5, 7.6, 8.4], "RPBE": [-3.48, 0.44, 7.7, 8.6, 9.3], "bonds_at_the_saddle": "Mo–C 2.67 Å", "log10_prefactor": 12.5}, {"step": "Mo(CH2CHCH2)4* + O* → Mo(CH2CHCH2)3(CH2CHCH)* + OH*", "rev-vdW-DF2": [-3.3, 1.22, -0.8, 1.5, 3.0], "r²SCAN+rVV10": [-3.5, 1.38, -2.5, 0.0, 1.8], "optB88-vdW": [-2.99, 1.28, -1.4, 0.9, 2.6], "RPBE": [-2.06, 1.51, -3.8, -1.1, 0.9], "bonds_at_the_saddle": "C–H 1.53 Å, H–O 1.24 Å", "log10_prefactor": 12.2}, {"step": "Mo(CH2CHCH2)4* → Mo(CH2CHCH2)4(g)", "rev-vdW-DF2": [2.42, 2.42, -12.2, -7.2, -3.6], "r²SCAN+rVV10": [2.95, 2.95, -17.9, -11.8, -7.6], "optB88-vdW": [2.16, 2.16, -9.5, -4.9, -1.7], "RPBE": [0.26, 0.26, 10.7, 11.8, 12.5], "log10_prefactor": 14.1}], "O2*": [{"step": "O2* → 2 O*", "rev-vdW-DF2": [-6.85, 0.08, 11.6, 11.7, 11.8], "r²SCAN+rVV10": [-7.38, 0.05, 11.9, 12.0, 12.1], "optB88-vdW": [-6.89, 0.08, 11.6, 11.8, 11.9], "RPBE": [-6.29, 0.14, 11.0, 11.2, 11.4], "bonds_at_the_saddle": "O–O 1.30 Å", "log10_prefactor": 12.4}, {"step": "O2* → O2(g)", "rev-vdW-DF2": [1.65, 1.65, -1.2, 1.7, 3.7], "r²SCAN+rVV10": [1.42, 1.42, 1.2, 3.7, 5.4], "optB88-vdW": [1.7, 1.7, -1.8, 1.2, 3.3], "RPBE": [1.24, 1.24, 3.1, 5.3, 6.8], "log10_prefactor": 16.2}], "CH2CHCH2*": [{"step": "CH2CHCH2* → CH2CHCH* + H*", "values": "as above"}, {"step": "CH2CHCH2* + O* → CH2CHCH* + OH*", "rev-vdW-DF2": [0.74, 1.36, -0.3, 2.0, 3.7], "r²SCAN+rVV10": [0.76, 1.41, -0.9, 1.5, 3.3], "optB88-vdW": [0.75, 1.43, -1.1, 1.4, 3.2], "RPBE": [0.76, 1.41, -0.9, 1.6, 3.3], "bonds_at_the_saddle": "C–H 1.55 Å, H–O 1.22 Å", "log10_prefactor": 14.0}]}, "the_precursor_alone": {"about": "One dose and purge of the precursor on the clean face at 400 °C, in rev-vdW-DF2's simulation.", "gases_given_off_less_taken_up_per_nm2": {"H2(g)": 12, "Mo(CH2CHCH2)4(g)": -1.2}, "left_on_each_nm2": {"C2*": 6.6, "C*": 0.89}, "one_of_its_routes": "Mo(CH2CHCH2)4(g) → Mo(s) + 10 H2(g) + 6 C2*", "steps": [{"step": "Mo(CH2CHCH2)4(g) → Mo(CH2CHCH2)4*", "values": "as above"}, {"step": "Mo(CH2CHCH2)4* → Mo(CH2CHCH2)3(CH2CHCH)* + H*", "values": "as above"}, {"step": "Mo(CH2CHCH2)3(CH2CHCH)* → Mo(CH2CHCH2)3* + CH2CHCH*", "values": "as above"}, {"step": "Mo(CH2CHCH2)3* → Mo(CH2CHCH2)2* + CH2CHCH2*", "values": "as above"}, {"step": "Mo(CH2CHCH2)2* → Mo(CH2CHCH2)(CH2CHCH)* + H*", "values": "as above"}, {"step": "Mo(CH2CHCH2)(CH2CHCH)* → Mo(CH2CHCH2)* + CH2CHCH*", "values": "as above"}, {"step": "Mo(CH2CHCH2)* → Mo* + CH2CHCH2*", "rev-vdW-DF2": [-0.13, 0.54, 6.8, 7.8, 8.5], "r²SCAN+rVV10": [-0.14, 0.53, 6.8, 7.8, 8.5], "optB88-vdW": [-0.15, 0.51, 7.0, 8.0, 8.6], "RPBE": [-0.2, 0.51, 7.0, 8.0, 8.6], "bonds_at_the_saddle": "Mo–C 3.01 Å", "log10_prefactor": 12.5}, {"step": "CH2CHCH2* → CH2CHCH* + H*", "times": "2", "values": "as above"}, {"step": "CH2CHCH* → CHCHCH* + H*", "times": "4", "values": "as above"}, {"step": "CHCHCH* → C2H2* + CH*", "times": "4", "values": "as above"}, {"step": "C2H2* → CHC* + H*", "times": "4", "values": "as above"}, {"step": "CHC* → C2* + H*", "times": "4", "values": "as above"}, {"step": "CH* → C* + H*", "times": "4", "values": "as above"}, {"step": "2 C* → C2*", "times": "2", "values": "as above"}, {"step": "2 H* → H2*, with no saddle by assumption", "times": "10", "values": "as above"}, {"step": "H2* → H2(g)", "times": "10", "values": "as above"}, {"step": "Mo* → Mo(s)", "reaction_energy_eV": {"rev-vdW-DF2": -1.12, "r²SCAN+rVV10": -1.18, "optB88-vdW": -1.03, "RPBE": -0.99}}]}, "by_thermodynamics": {"about": "Each reactant's most favourable overall reaction by itself or with the film, whatever its rate, among the calculated solids and this network's gases, by rev-vdW-DF2's free energy at 300 °C.", "Mo(CH2CHCH2)4": {"reaction": "23 Mo(s) + Mo(CH2CHCH2)4(g) → 12 Mo2C(s) + 10 H2(g)", "electronic energy, and free energy at 200, 300 and 400 °C with each gas at 1 bar, in eV": {"rev-vdW-DF2": [-7.78, -15.34, -16.41, -17.52], "r²SCAN+rVV10": [-6.24, -13.8, -14.87, -15.99], "optB88-vdW": [-7.06, -14.62, -15.69, -16.8], "RPBE": [-4.87, -12.42, -13.49, -14.61]}, "agreement": "The functionals agree on the sign at 300 °C, where they differ by up to 2.92 eV, or 19% of its mean size."}, "O2": {"reaction": "Mo(s) + O2(g) → MoO2(s)", "electronic energy, and free energy at 200, 300 and 400 °C with each gas at 1 bar, in eV": {"rev-vdW-DF2": [-6.27, -5.32, -5.13, -4.94], "r²SCAN+rVV10": [-6.48, -5.53, -5.34, -5.15], "optB88-vdW": [-6.56, -5.61, -5.42, -5.23], "RPBE": [-5.19, -4.23, -4.04, -3.86]}, "agreement": "The functionals agree on the sign at 300 °C, where they differ by up to 1.38 eV, or 28% of its mean size."}}, "decomposition_in_the_gas": {"method": "Single points in Gaussian bases in our DFT code, on PBE0-D3(BJ) structures, for the single steps that a search with the learned potential OrbMol-v2 found likeliest. Saddles have transition-state theory's rates, and bonds that break without one a ceiling, from rejoining at every collision. The rates are for 10 Pa of the vapour in 100 Pa of N2, and are forward ones alone, so less is lost where the products rejoin. Surfaces, chains and routes of several steps aren't counted, and can be far faster. Against 5 measured rates of silanes' and aluminium alkyls' eliminations at high pressure, the rates were off by a mean factor of 18.1 in ωB97M-V, 19.8 in PBE0-D3(BJ) and 86.0 in r²SCAN-D4. As free-energy barriers, in ωB97M-V, 8 differences between them of over 0.2 eV (0.68 on average) were 29% off, and 100% had the right sign. So ωB97M-V missed our pass mark (tenfold, with differences under 50% off and 85% right in sign). No transition metal's rate was checked, nor the slowing at low pressure. These rates aren't in the simulation.", "Mo(CH2CHCH2)4": {"fastest_at_400_°C": "Mo(CH2CHCH2)4 → Mo(CH2CHCH2)3 + CH2CHCH2", "doubts": ["Some of these results are doubtful; see the notes after them."], "log10 of a ceiling on the calculated channels' forward rate per second at 200, 300 and 400 °C": {"ωB97M-V": [0.5, 4.2, 6.1], "PBE0-D3(BJ)": [1.8, 5.1, 6.3], "r²SCAN-D4": [3.1, 5.7, 6.5], "ωB97M(2)": [-4.4, 0.2, 3.4], "CCSD(T)": [-3.0, 1.3, 4.3]}, "notes_on_the_results": {"doubts": ["ωB97M-V's energy of Mo(CH2CHCH2)4 → Mo(CH2CHCH2)3 + CH2CHCH2 is 32 kJ/mol below CCSD(T)'s 255 (both electronic), so the main value is unsure.", "The energy of Mo(CH2CHCH2)4 → Mo(CH2CHCH2)3 + CH2CHCH2 by ωB97M(2) lies 44 kJ/mol outside the other functionals' 199 to 223 (all electronic). Either side may be wrong."]}}, "O2": {"fastest_at_400_°C": "O2 → 2 O", "log10 of a ceiling on the calculated channels' forward rate per second at 200, 300 and 400 °C": {"ωB97M-V": [-48.3, -38.7, -32.0], "PBE0-D3(BJ)": [-49.1, -39.4, -32.5], "r²SCAN-D4": [-51.4, -41.2, -34.1], "ωB97M(2)": [-47.9, -38.4, -31.7], "CCSD(T)": [-45.8, -36.6, -30.2]}}}}, "simulated_growth": {"about": "Simulated every 25 °C. Growth is the metal's atoms a nm² in the last cycle, and counts from 0.15. It's unlimited, as in chemical vapour deposition, if it's over 30 or if a dose of the precursor by itself still deposits over a quarter as much after 200 to 1,900 s of it, on the shared steps, which lack any traps or routes that this cycle's add. That deposit may then still be changing, by tenfold or more. What one reactant deposits otherwise is named at about that share, and etching is a net loss of the metal. Such rates assume an endless supply of gas. Self-limited growth needn't be saturated, since the cycle may clear the residues that stop a reactant by itself. A window is where growth is self-limited, the metal's share of the deposit is within 9 at.% of the film's, the precursor doesn't go on depositing with its residues, and no foreign solid is named. One is named only if it's favoured at the end of every dose (in unlimited growth, of the precursor's), among the elements and the incomplete set of compounds, nearly all binary, that were calculated. The face also has to hold over one atom a nm² of each of its foreign elements, even if only in whole ligands, so a solid may be favoured within a window too. Of several, the one that gains most for each of its atoms is named, though another may be more stable. Where the cycles swing, and no solid passes that test in all of them, one that passes it in over half of them is named. All four functionals put every checked deposition from a halide, a carbonyl or RuO4 too far uphill, by about half of its enthalpy's mean size, so a lack of growth, or etching, may be false even where they agree.", "doubt": "With O2 or O3 alone, all 12 checked published processes of Co, Cu, Ni and W gave oxides, which can't grow in these cycles, so the growth of metallic Mo is probably false. As the precursor lands, a ligand already lets go of much of its hold on the metal, so its binding includes that, and its first barriers aren't those of the whole molecule. Whether a search finds such a form is partly chance, and can make similar precursors' binding differ by over 2 eV. The precursor's carbon has no sink in the model's main runs, so any that stays shuts the face, and limits the growth by assumption. A lack of deposition by the precursor alone, or a window's upper end, is therefore no sign that it's stable. In the other limit, if its carbon can also become graphite with no barrier, which may be too easy, the precursor alone first goes on depositing at 225 °C in rev-vdW-DF2. Only bare C atoms and chains become graphite, so any other fragments can jam the face, and delay that by over 100 K. Near or below the simulated amounts of O*, DFT's layers rebuild the face or react, so their saturation is unsure, and a real face may go on reacting. Whether rev-vdW-DF2 has a window rests on which adsorbates are assumed to crowd each other.", "rev-vdW-DF2": {"outcomes": {"50 to 375 °C": "no growth of Mo, with solid MoO2 favoured", "400 to 650 °C": "self-limited growth"}, "°C": [100, 150, 200, 250, 300, 350, 400], "Mo in a cycle": [0, 0, 0, 0, 0, 0, 1.2], "Mo from the precursor alone, with no sink for its carbon": [0, 0, 0, 0, 0, 0, 0], "Mo from the precursor alone, if its residues can form solids, and its carbon graphite, with no barrier": [0, 0, 0.084, 1.9, 22, 280, 2600], "earlier_cycles_that_did_grow_where_the_last_doesn't,_if_ten_or_more": {"275 °C": 12, "300 °C": 12, "325 °C": 13, "350 °C": 14, "375 °C": 20}, "C left in broken ligands by its first dose": [3.5, 3.6, 4.3, 13, 14, 14, 14], "at_375_°C_where_the_cycles_give_no_growth": {"left_on_each_nm2": {"O*": 16, "MoO(CH2CHCH2)*": 2.9}}}, "r²SCAN+rVV10": {"outcomes": {"50 to 425 °C": "no growth of Mo, with solid MoO2 favoured", "450 to 650 °C": "self-limited growth"}, "°C": [100, 150, 200, 250, 300, 350, 400], "Mo in a cycle": [0, 0, 0, 0, 0, 0, 0], "Mo from the precursor alone, with no sink for its carbon": [0, 0, 0.027, 0, 0, 0, 0], "Mo from the precursor alone, if its residues can form solids, and its carbon graphite, with no barrier": [0, 0, 0.06, 0.4, 4.0, 46, 490], "earlier_cycles_that_did_grow_where_the_last_doesn't,_if_ten_or_more": {"300 °C": 12, "325 °C": 12, "350 °C": 13, "375 °C": 14, "400 °C": 16}, "where_the_layer_swings_from_cycle_to_cycle_so_that_the_last_ones'_mean_is_given": "125 °C", "C left in broken ligands by its first dose": [3.8, 4.1, 4.9, 7.4, 14, 14, 14], "at_400_°C_where_the_cycles_give_no_growth": {"left_on_each_nm2": {"O*": 15, "MoO(CH2CHCH2)*": 2.9}}}, "optB88-vdW": {"outcomes": {"50 to 375 °C": "no growth of Mo, with solid MoO2 favoured", "400 to 650 °C": "self-limited growth"}, "°C": [100, 150, 200, 250, 300, 350, 400], "Mo in a cycle": [0, 0, 0, 0, 0, 0, 0.88], "Mo from the precursor alone, with no sink for its carbon": [0.0094, 0, 0, 0, 0, 0, 0], "Mo from the precursor alone, if its residues can form solids, and its carbon graphite, with no barrier": [0.022, 0.072, 1.7, 22, 380, 4200, 31000], "earlier_cycles_that_did_grow_where_the_last_doesn't,_if_ten_or_more": {"375 °C": 10}, "where_the_layer_swings_from_cycle_to_cycle_so_that_the_last_ones'_mean_is_given": "75 °C", "C left in broken ligands by its first dose": [4.6, 5.9, 12, 13, 14, 14, 14], "at_375_°C_where_the_cycles_give_no_growth": {"left_on_each_nm2": {"O*": 16, "MoO(CH2CHCH2)*": 2.9}}}, "RPBE": {"outcomes": {"50 to 325 °C": "no growth of Mo, with solid Mo4O11 favoured", "350 to 650 °C": "self-limited growth"}, "°C": [100, 150, 200, 250, 300, 350, 400], "Mo in a cycle": [0, 0, 0, 0, 0, 0.52, 0.92], "Mo from the precursor alone, with no sink for its carbon": [0, 0, 0, 0, 0, 0, 0], "Mo from the precursor alone, if its residues can form solids, and its carbon graphite, with no barrier": [0.081, 0.13, 0.21, 0.32, 0.45, 0.63, 0.85], "still_changing_in_the_last_cycle": "350 °C", "earlier_cycles_that_did_grow_where_the_last_doesn't,_if_ten_or_more": {"300 °C": 27, "325 °C": 56}, "C left in broken ligands by its first dose": [7.8, 7.1, 7.8, 9.0, 11, 11, 11], "at_325_°C_where_the_cycles_give_no_growth": {"left_on_each_nm2": {"O*": 14, "MoO(CH2CHCH2)*": 2.9}}}, "rev-vdW-DF2, if every adsorbate crowds every other": {"50 °C": "no growth of Mo", "75 to 200 °C": "no growth of Mo, with solid C favoured", "225 to 650 °C": "no growth of Mo, with solid MoO2 favoured"}}, "one_simulated_cycle": {"about": "Cycle 21 of rev-vdW-DF2's simulation at 400 °C, on each nm². Only the largest amounts are given.", "doses": [{"dose": "Mo(CH2CHCH2)4", "gases_given_off_less_taken_up": {"H2(g)": 12, "Mo(CH2CHCH2)4(g)": -1.2, "CO2(g)": 0.46, "CO(g)": 0.21}, "left_after_its_purge": {"O*": 14, "C2*": 6.0, "C*": 1.4, "MoO(CH2CHCH2)*": 0.069}}, {"dose": "O2", "gases_given_off_less_taken_up": {"O2(g)": -14, "CO2(g)": 13, "CO(g)": 0.053}, "left_after_its_purge": {"O*": 15, "MoO(CH2CHCH2)*": 0.069}}]}, "simulated_window_up_to_400_°C": {"rev-vdW-DF2": "400 °C", "r²SCAN+rVV10": "none", "optB88-vdW": "400 °C", "RPBE": "350 to 400 °C", "agreement": "The functionals disagree on whether there is one.", "rev-vdW-DF2, if every adsorbate crowds every other": "none", "rev-vdW-DF2, if the steps whose tops weren't found have no barrier": "400 °C", "what the precursor's own deposition leaves of each window if its carbon can also become graphite with no barrier": {"rev-vdW-DF2": "none", "optB88-vdW": "none", "RPBE": "none"}, "caveat": "Within rev-vdW-DF2's window, a long dose of the precursor by itself favours solid C. It might go on decomposing on that solid, which the model can't show, so a real window may end far lower.", "solids_within_a_cycle": "At 400 °C rev-vdW-DF2 favours solid C after Mo(CH2CHCH2)4, by 0.46 eV an atom; and MoO2 after O2, by 1.51 eV an atom. The model keeps such atoms on top, for another dose to remove, so a real film may be less pure, or that solid."}}